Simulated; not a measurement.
{"formula": "Ti4Pt3Cu4", "space_group": "Immm", "property": "orbital make-up of the electronic states", "method": {"name": "r²SCAN, with Löwdin's projections of the states", "program": "our DFT code", "known_error": "In our tests on 61 crystals, our DFT code and VASP agreed within 0.05 eV on a centre and 1 point on a share nine times in ten, but another choice of orbitals often changes a share by 10 to 60% of itself, and typically moves a centre by 0.1 eV, or by 0.3 for an early metal's d and 0.7 for a metal's p."}, "notes": ["Our DFT code projects the states on free atoms' orbitals, made orthogonal by Löwdin's method, and our own script averages over energy, so counts and shares are approximate.", "A shell's centre is the mean energy of the middle 80% of its filled states, over all its element's atoms, and its marks are the means around their 10% and 90% points. Its count includes its share of the bonds, so a formally empty shell has one too.", "Energies are from the Fermi level, and states are counted down to −12 eV, or −17 for Ti 3d. A shell may have gaps between its marks, so its centre is a mean and needn't be a level. Weight in a distant band can pull a mark far out, and the centre too.", "Densities of states are of both spins, and are converged to about 5%, except beside narrow peaks and in dips. Those at the Fermi level are averaged over about 0.1 eV, so beside a steep edge they take in its tail.", "The rest of the states lies in shells that aren't named, such as most elements' outer s, or in no orbital, as between the atoms. Most metals' empty p shells aren't projected on, so their neighbours' counts and shares take in part of that weight.", "These states are calculated without spin–orbit coupling, which would split Pt 5d."], "caution": "The crystal's structure or ground state is in some doubt; see the notes after the results.", "structure": {"cell": {"a": 2.792, "b": 3.726, "c": 29.869}, "sites": [["Ti", "4i", 0, 0, 0.1833], ["Ti", "4i", 0, 0, 0.4511], ["Pt", "2a", 0, 0, 0], ["Pt", "4i", 0, 0, 0.3615], ["Cu", "4i", 0, 0, 0.0927], ["Cu", "4i", 0, 0, 0.2692]], "relaxed_in": "r²SCAN", "starting_structure": "a calculated one from the Alexandria database"}, "values": {"filled_shells": {"Ti 3d": {"electrons_per_atom": 2.9, "centre_eV": -2.21, "lower_mark_eV": -5.4, "upper_mark_eV": -0.3}, "Pt 5d": {"electrons_per_atom": 8.9, "centre_eV": -4.22, "lower_mark_eV": -5.8, "upper_mark_eV": -2.2}, "Cu 3d": {"electrons_per_atom": 9.7, "centre_eV": -3.32, "lower_mark_eV": -4.7, "upper_mark_eV": -2.3}}, "states_at_the_fermi_level_per_eV_per_atom": 0.55, "mean_states_per_eV_per_atom_in_ranges_from_the_fermi_level": {"−1.5 to 0 eV": 0.57, "−0.3 to 0 eV": 0.62, "0 to 0.3 eV": 0.57, "0 to 1.5 eV": 0.86}, "shares_at_the_fermi_level_percent": {"Ti 3d": 69, "Pt 5d": 10, "Cu 3d": 6, "the rest": 15}, "states_at_the_fermi_level_per_eV_per_atom_of_its_element": {"Ti 3d": 1.04, "Pt 5d": 0.21, "Cu 3d": 0.086}}, "ground_state": {"method": "r²SCAN", "program": "our DFT code", "energy_above_hull_meV_per_atom": 31, "magnetic_order": "antiferromagnetic", "kind_of_order_is_decided_in_this_method": false}, "notes_on_the_results": {"notes": ["Within 1.5 eV of the Fermi level the density of states, per eV and atom and averaged over about 0.1 eV, is highest (1.30) at +1.35 eV. Within 1.5 eV of the Fermi level it is lowest (0.46) at −1.20 eV.", "The remaining notes are on the crystal's structure and ground state.", "The magnetic order is undecided, since the lowest states are too close to rank with confidence. DFT often gives a metal weak moments that the real one lacks, so this one's may not be real."]}, "run_times": {"this_property": ["Our DFT code, r²SCAN single point with density of states (22 atoms, 390 k-points, 1,242-point k-mesh for the density of states, spin-polarised): 4.9 min on 16 vCPUs (AMD EPYC)."]}}